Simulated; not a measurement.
{"formula": "Cu4GaTe5", "space_group": "R3m", "property": "optical response and colour of a metal", "method": {"name": "r²SCAN+rVV10", "program": "dft", "known_error": "In our tests on 21 metals, its reflectance near 633 nm missed the measured one by 4 percentage points in the median, but by 19 to 28 in copper, TiN and AuAl₂, and in an earlier test by 38 in VN."}, "notes": ["The spectrum is that of independent particles, without local fields or spin–orbit coupling. The free electrons' damping isn't calculated, but taken as 0.1 eV. The transitions between bands are smeared by 0.1 eV, and their lifetimes, which would smooth peaks and dips, are left out.", "A reflectance is a flat surface's at normal incidence, and the colour is that of its mirror reflection in daylight. They and ε are means over polarisations. The film is free-standing and has that mean ε, and the sunlight is AM1.5G. The sphere is far smaller than the wavelength, and a value for a range is a mean over photon energy. The dip is the lowest clear local minimum from 390 to 750 nm, and its place is only rough.", "r²SCAN+rVV10 puts the filled d bands of Cu too high, so any transitions from them begin too low, in a true metal by some tenths of an eV.", "The lowest plasmon is taken as the first energy at which ε₁ rises through zero with an ε₂ under 2, or under 5 if that zero is sharp. The strongest peak of energy loss can lie far higher. Over 8 eV ε₁ often grazes zero, so the plasmon can be many eV wide, and another zero could have counted. Its energy hasn't been tested against measurement."], "structure": {"cell": {"a": 4.156, "c": 51.036}, "sites": [["Cu", "3a", 0, 0, 0], ["Cu", "3a", 0, 0, 0.1946], ["Cu", "3a", 0, 0, 0.3979], ["Cu", "3a", 0, 0, 0.7965], ["Ga", "3a", 0, 0, 0.5921], ["Te", "3a", 0, 0, 0.145], ["Te", "3a", 0, 0, 0.3485], ["Te", "3a", 0, 0, 0.5419], ["Te", "3a", 0, 0, 0.747], ["Te", "3a", 0, 0, 0.9493]], "relaxed_in": "r²SCAN+rVV10", "starting_structure": "a calculated one from the Alexandria database"}, "values": {"unscreened_plasma_energy_of_free_electrons_eV": 3.64, "least_unscreened_plasma_energy_over_polarisations_eV": 2.05, "polarisation_of_plasmon_and_onset": "across c", "lowest_plasmon_eV": 15.35, "interband_onset_eV": null, "reflectance_percent": {"450 nm": 19, "550 nm": 15, "633 nm": 23, "650 nm": 26}, "permittivity_at_633_nm": {"ε1": 0.34, "ε2": 3.3}, "dip_in_reflectance": {"wavelength_nm": 540, "reflectance_percent": 15}, "interband_ε2": {"0.5 eV": 48, "0.75 eV": 24, "1 eV": 13, "1.25 eV": 6.2, "1.5 eV": 3.9, "2 eV": 3.1, "3 eV": 3.7, "5 eV": 12}, "colour_CIELAB": {"L*": 48, "a*": 11, "b*": -4, "C*": 12}, "sunlight_absorbed_by_an_opaque_piece_percent": 52, "daylight_through_a_10_nm_film_percent": 73, "width_of_hyperbolic_range_eV": 0.0, "absorption_of_a_small_sphere_in_water_um2_per_um3": {"400 to 700 nm": 18, "700 to 1350 nm": 21}, "mean_interband_ε2_from_800_to_2500_nm": 17}, "ground_state": {"method": "r²SCAN+rVV10", "program": "dft", "energy_above_hull_meV_per_atom": 50, "magnetic_order": "none"}, "notes_on_the_results": {"notes": ["The free electrons' plasma energy is 3.64 eV (4.2 across c and 2.0 along c). The plasmon is given for light polarised across c, where the crystal conducts best. That polarisation's ε₁ first rises through zero at 1.93 eV, but with an ε₂ of 2.8 that is too damped to count as a plasmon. With such a loss a zero counts only if its width is under a fifth of its energy, and this one's width is 0.81 eV. The lowest zero that is sharp, or has little loss, is the plasmon at 15.35 eV.", "Up to 8 eV, the mean ε₂ of the transitions between bands has local peaks of 8.5 at 3.7 eV and 13 at 5.0 eV. For light polarised across c, the ε₂ of the transitions between bands is already over 1 at 0.3 eV, the lowest energy that is looked at, so no onset is given. A clear window, in which it stays under 1 just above the plasmon, is looked for only where the plasmon lies under 5 eV.", "At 633 nm, depending on the polarisation, it reflects 22% across c and 26% along c, a contrast of 4 points.", "Between 0.5 and 5 eV, a small sphere of it in water absorbs with its most prominent peak at 1.67 eV, where its cross-section for each volume is 54 μm² per μm³ and ε is −3.0 + 2.9i. The sphere's plasmon needs ε₁ near −3.5 and a small ε₂.", "From 5.12 eV to 6.08 eV, ε₁ is negative for one polarisation and positive for another, and that is the widest of several such stretches. But to count as hyperbolic it has to be larger in size than ε₂ in both, and no such range is 0.05 eV wide. Within that stretch it comes nearest at 5.33 eV, where ε is −1.6 + 10i across c and 1.4 + 8.1i along c."]}, "run_times": {"this_property": ["r²SCAN+rVV10 single point with independent-particle optics (10 atoms, 242 k-points, 121-point k-mesh for the optics, 157 bands, k·p interpolation between the k-points): 1.8 min on 4 vCPUs (Intel Xeon)."]}}